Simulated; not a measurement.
{"formula": "CaBiO2I", "space_group": "Cmcm", "property": "effective masses", "method": {"name": "r²SCAN without spin–orbit coupling or phonons, as the bare bands' conductivity masses, averaged over each edge's carriers at 300 K", "program": "The DFT code and BoltzTraP2 26.3.1", "known_error": "Without spin–orbit coupling, masses in compounds of Tl, Pb, Bi, Po or At can be far off, and in our tests on two lead chalcogenides were about four times the measured ones or more."}, "notes": ["A carrier's mass is the harmonic mean over directions.", "The distance to the next band is the least at one k-point, among the states within 0.1 eV of the edge.", "Spin–orbit coupling on its heavy atoms can change the masses markedly.", "Coordinates of k are in the reciprocal axes of the conventional cell.", "The remaining notes are on the crystal's structure and ground state.", "With spin–orbit coupling a gap in r²SCAN is usually too narrow, so it needn't be nearer the real one than the gap without."], "caution": "Some of these results are doubtful; see the notes after them.", "values": {"electron_mass_mₑ": 0.61, "electron_masses_by_direction_mₑ": {"along c": 0.4, "along a": 0.47, "along b": 3.5}, "electron_density_of_states_mass_mₑ": 1.1, "effective_density_of_conduction_states_at_300_K_per_cm3": 2.9e+19, "conduction_bottom_at": "zone-boundary point k = (0, 1, 0)", "distance_to_the_next_conduction_band_eV": 0.5, "hole_mass_mₑ": 1.0, "hole_masses_by_direction_mₑ": {"along a": 0.58, "along c": 0.9, "along b": 14}, "hole_density_of_states_mass_mₑ": 5.7, "effective_density_of_valence_states_at_300_K_per_cm3": 3.4e+20, "valence_top_at": "zone-boundary point k = (0.5, 0.5, 0.5)", "distance_to_the_next_valence_band_eV": 0.0}, "structure": {"cell": {"a": 5.748, "b": 13.34, "c": 5.668}, "sites": [["Ca", "4c", 0, 0.0809, 0.25], ["Bi", "4c", 0, 0.4222, 0.25], ["O", "8e", 0.262, 0, 0], ["I", "4c", 0, 0.7568, 0.25]], "relaxed_in": "r²SCAN", "starting_structure": "a calculated one from the Alexandria database"}, "ground_state": {"method": "r²SCAN", "program": "dft", "energy_above_hull_meV_per_atom": 0, "magnetic_order": "none"}, "notes_on_the_results": {"notes": ["Two bands meet at the valence top, to within 5 meV.", "With spin–orbit coupling the conduction bottom is at Γ, so the electrons' masses may differ from these.", "The remaining notes are on the crystal's structure and ground state.", "An estimate puts this formula's other structure higher. It rests on a stored DFT result in the DFT code's r²SCAN+rVV10, shifted by a fit to the scale of the DFT code's r²SCAN. Only the shift depends on a structure that a learned potential relaxed.", "Without spin–orbit coupling, a wide gap in r²SCAN of an oxide of Bi is typically within about 10% of the measured edge of absorption."]}, "run_times": {"this_property": ["r²SCAN single point with band energies, 2 runs (10 atoms, 48 k-points): 10 s (bands at 2 k-points) and 28 s (bands at 58 k-points) on 4 vCPUs (Intel Xeon).", "r²SCAN single point with band energies, 5 runs (10 atoms, 48 k-points): from 11 s (bands at 320 k-points) to 28 s (bands at 265 k-points) on 16 vCPUs, summing to 1.7 min.", "BoltzTraP2, band interpolation and Boltzmann transport (10 atoms, 6 bands, 823 irreducible k-points): 38 s on 4 vCPUs (AMD EPYC).", "Together these used 32 vCPU-minutes."]}}